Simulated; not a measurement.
{"formula": "Ca3Ir2Al2", "space_group": "Pbcm", "property": "Bader charges", "method": {"name": "r²SCAN, with Bader's analysis of the density", "program": "our DFT code", "known_error": "In our tests on over 100 crystals, our DFT code's and VASP's mean charges of an element differed by 0.01 e in the median, and by about 0.3 e at most, in perchlorates, where our DFT code's match a calculation with all the electrons."}, "notes": ["Sites are numbered by element in the order of the structure's list, and are given only where an element's atoms differ by 0.05 e or more.", "A Bader charge is not an oxidation state: in a salt it's usually smaller, and in an alloy it also counts how the atoms share the space.", "Our own script averages the atoms' charges, and gives any maximum of the density on a bond between two like atoms of a non-metal or metalloid to those atoms.", "Electrons between the atoms, as in an electride, count as an atom's unless the density has a maximum there.", "The values leave out spin–orbit coupling."], "values": {"mean_charges_e": {"Ca": 1.33, "Ir": -2.97, "Al": 0.97}, "charges_of_unlike_sites_e": {"Al1": 1.56, "Al2": 0.38}, "mean_basin_volumes_Å3": {"Ca": 14.8, "Ir": 39.1, "Al": 17.4}}, "structure": {"cell": {"a": 5.894, "b": 7.729, "c": 13.823}, "sites": [["Ca", "4d", 0.1232, 0.2381, 0.25], ["Ca", "8e", 0.3597, 0.6054, 0.5946], ["Ir", "8e", 0.1444, 0.5263, 0.0925], ["Al", "4c", 0.0866, 0.25, 0], ["Al", "4d", 0.3339, 0.5827, 0.25]], "relaxed_in": "r²SCAN", "starting_structure": "a calculated one from the Alexandria database"}, "ground_state": {"method": "r²SCAN", "program": "our DFT code", "energy_above_hull_meV_per_atom": 30, "magnetic_order": "none"}, "run_times": {"this_property": ["Our DFT code, r²SCAN single point with Bader charges (28 atoms, 150 k-points): 40 s on 16 vCPUs (Intel Xeon)."]}}